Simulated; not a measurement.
{"formula": "In2Se5", "space_group": "C2/m", "property": "refractive index and optical absorption", "method": {"name": "r²SCAN+rVV10 by independent particles, moved to HSE06's gap, without excitons, local fields, phonons or spin–orbit coupling", "program": "dft", "known_error": "In our tests on 54 crystals with direct gaps over 1.2 eV, it missed the refractive index measured below the gap by 3% on average, while Abbe numbers were about a quarter too high, and absorption near the edge was often only half the measured."}, "notes": ["Local fields would lower the index and the absorption most for light polarised perpendicular to its layers. In our tests on four layered semiconductors, that index less the one within the layers was 0.2 to 0.6 too high, so a large birefringence may be half the real one, and a small one many times too small or of the wrong sign.", "The onsets share the error of HSE06's gap. In our tests on 150 semiconductors to which it gave 1 to 4 eV, HSE06 missed the measured gap by 0.3 eV on average, and was up to about 1 eV too narrow in ionic ones.", "Coordinates of k are in the reciprocal axes of the conventional cell."], "caution": "Some of these results are doubtful; see the notes after them.", "structure": {"cell": {"a": 12.684, "b": 3.935, "c": 9.192, "beta": 123.75}, "sites": [["In", "4i", 0.3883, 0, 0.6129], ["Se", "2a", 0, 0, 0], ["Se", "4i", 0.1761, 0, 0.6113], ["Se", "4i", 0.4022, 0, 0.0926]], "relaxed_in": "r²SCAN+rVV10", "starting_structure": "a calculated one from the Open Quantum Materials Database"}, "values": {"refractive_index_at_long_wavelengths": 3.14, "electronic_permittivity": 9.84, "refractive_index_at_589_nm": 3.95, "refractive_index_at_589_nm_by_polarisation": {"at 61° from a": 2.94, "at 28° from c": 4.0, "along b": 4.71}, "birefringence_at_long_wavelengths": 0.815, "birefringence_at_589_nm": 1.77, "abbe_number": null, "onset_of_direct_absorption_at_1_per_μm_eV": 1.92, "onset_above_band_gap_eV": 0.38, "onset_of_direct_absorption_at_10_per_μm_eV": 2.32, "direct_absorption_at_589_nm_per_μm": 2.2, "efficiency_of_an_ideal_solar_cell_0.5_μm_thick_by_direct_absorption_percent": 19.3}, "ground_state": {"method": "r²SCAN+rVV10", "program": "dft", "energy_above_hull_meV_per_atom": 55, "magnetic_order": "none"}, "notes_on_the_results": {"notes": ["Every transition is moved up by 0.48 eV, which makes the least direct gap 1.77 eV, as in HSE06. The band gap in HSE06 is 1.53 eV, and without phonons nothing is absorbed between the two.", "The transition across r²SCAN+rVV10's least direct gap, at a point near k = (0.48, 0, −0.34), is weak: its Kane energy 2|p|²/m is 0.31 eV, as a mean over polarisations. The first transition at that point whose mean Kane energy is 1 eV or more lies 0.41 eV higher.", "Some polarisation reaches 1 per μm at 1.80 eV, and at 2.08 eV all of them do, a spread of 0.28 eV. The first polarisation lies at 54° from a and the last along b, 90° apart.", "Up to 9 eV, the mean ε₂, smoothed, has peaks of 15 at 3.0 eV and 6.7 at 7.4 eV.", "Light of 589 nm lies above the direct gap, so the index there is the real part of a complex one, which we haven't tested and which can change fast with the wavelength. The mean index rises by 0.5717 from 656 to 486 nm, for an Abbe number of 5.2, which doesn't count, since the crystal absorbs at or near those wavelengths.", "Sunlight (AM1.5G) offers 27.9 mA/cm² above the band gap of 1.53 eV, of which a film 500 nm thick on a mirror, with no reflection at its front, absorbs 17.1 by direct transitions. With only the radiative loss of a perfect absorber with that gap, a film's efficiency would be 19.3%.", "The remaining notes are on the crystal's structure and ground state.", "Another structure of this formula, one built by analogy with a form of In₂Te₅, in space group Cc, lies 36 meV per atom below the crystal.", "At its size, the gap in r²SCAN+rVV10 is typically 20 to 40% too narrow, by our tests, and can be under half the real one."]}, "run_times": {"this_property": ["HSE06 single point with band energies (7 atoms, 108 k-points, bands at 6 k-points): 22 s on 16 vCPUs (AMD EPYC 9R45).", "r²SCAN+rVV10 single point with independent-particle optics, 2 runs (7 atoms, 108 k-points): 15 s (1 k-point for the optics, 12 empty bands) and 5.1 min (35 empty bands) on 4 vCPUs (AMD EPYC).", "Together these used 27 vCPU-minutes."]}}